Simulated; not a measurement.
{"formula": "Y3Pd3Cu2", "space_group": "Cmcm", "property": "Bader charges", "method": {"name": "r²SCAN, with Bader's analysis of the density", "program": "our DFT code", "known_error": "In our tests on over 100 crystals, our DFT code's and VASP's mean charges of an element differed by 0.01 e in the median, and by about 0.3 e at most, in perchlorates, where our DFT code's match a calculation with all the electrons."}, "notes": ["Sites are numbered by element in the order of the structure's list, and are given only where an element's atoms differ by 0.05 e or more.", "A Bader charge is not an oxidation state: in a salt it's usually smaller, and in an alloy it also counts how the atoms share the space.", "Our own script averages the atoms' charges, and gives any maximum of the density on a bond between two like atoms of a non-metal or metalloid to those atoms.", "Electrons between the atoms, as in an electride, count as an atom's unless the density has a maximum there."], "structure": {"cell": {"a": 4.013, "b": 10.13, "c": 15.425}, "sites": [["Y", "4c", 0, 0.1519, 0.25], ["Y", "8f", 0, 0.4287, 0.1034], ["Pd", "4c", 0, 0.8685, 0.25], ["Pd", "8f", 0, 0.1324, 0.0334], ["Cu", "8f", 0, 0.2794, 0.6128]], "relaxed_in": "r²SCAN", "starting_structure": "a calculated one from the Alexandria database"}, "values": {"mean_charges_e": {"Y": 1.68, "Pd": -1.29, "Cu": -0.59}, "charges_of_unlike_sites_e": {"Y1": 1.64, "Y2": 1.7, "Pd1": -1.69, "Pd2": -1.09}, "mean_basin_volumes_Å3": {"Y": 15.9, "Pd": 24.8, "Cu": 17.3}}, "ground_state": {"method": "r²SCAN", "program": "our DFT code", "energy_above_hull_meV_per_atom": 50, "magnetic_order": "none"}, "run_times": {"this_property": ["Our DFT code, r²SCAN single point with Bader charges (16 atoms, 300 k-points): 43 s on 16 vCPUs (Intel Xeon)."]}}